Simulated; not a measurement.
{"formula": "C7H7IO3", "space_group": "P2_1/c", "property": "orbital make-up of the electronic states", "method": {"name": "r²SCAN+rVV10, with Löwdin's projections of the states", "program": "our DFT code", "known_error": "In our tests on 61 crystals, our DFT code and VASP agreed within 0.05 eV on a centre and 1 point on a share nine times in ten, but another choice of orbitals often changes a share by 10 to 60% of itself, and typically moves a centre by 0.1 eV, or by 0.3 for an early metal's d and 0.7 for a metal's p."}, "notes": ["Our DFT code projects the states on free atoms' orbitals, made orthogonal by Löwdin's method, and our own script averages over energy, so counts and shares are approximate.", "A shell's centre is the mean energy of the middle 80% of its filled states, over all its element's atoms, and its marks are the means around their 10% and 90% points. Its count includes its share of the bonds, so a formally empty shell has one too.", "What a shell has below the lowest energy that is counted, as in the 2s bands of N, O and F, is left out, so its count can be short.", "Energies are from the valence-band top, and states are counted down to −12 eV. A shell may have gaps between its marks, so its centre is a mean and needn't be a level. Weight in a distant band can pull a mark far out, and the centre too.", "The shares of the highest filled and the lowest empty state are means over any states that are degenerate with them. Those within 0.3 eV can differ, since a flatter band nearby can outweigh that state.", "The rest of the states lies in shells that aren't named, such as most elements' outer s, or in no orbital, as between the atoms.", "These states are calculated without spin–orbit coupling, which would split I 5p.", "The remaining notes are on the crystal's structure and ground state.", "In a crystal of molecules, the gap in r²SCAN+rVV10 was typically 35 to 45% narrower than by G₀W₀ in our tests.", "With spin–orbit coupling a gap in r²SCAN+rVV10 is usually too narrow, so it needn't be nearer the real one than the gap without."], "caution": "The crystal's structure or ground state is in some doubt; see the notes after the results.", "values": {"filled_shells": {"C 2p": {"electrons_per_atom": 2.6, "centre_eV": -5.09, "lower_mark_eV": -9.4, "upper_mark_eV": -1.9}, "H 1s": {"electrons_per_atom": 0.7, "centre_eV": -5.46, "lower_mark_eV": -9.6, "upper_mark_eV": -2.3}, "O 2p": {"electrons_per_atom": 4.5, "centre_eV": -3.79, "lower_mark_eV": -8.3, "upper_mark_eV": -0.8}, "I 5p": {"electrons_per_atom": 5.0, "centre_eV": -0.84, "lower_mark_eV": -3.6, "upper_mark_eV": -0.1}}, "shares_within_0.3_eV_of_the_valence_band_top_percent": {"I 5p": 74, "O 2p": 15, "C 2p": 9, "H 1s": 1, "the rest": 1}, "shares_within_0.3_eV_of_the_conduction_band_bottom_percent": {"I 5p": 35, "C 2p": 34, "H 1s": 7, "O 2p": 3, "the rest": 21}, "shares_of_the_highest_filled_state_percent": {"I 5p": 79, "O 2p": 13, "C 2p": 6, "H 1s": 1, "the rest": 1}, "shares_of_the_lowest_empty_state_percent": {"C 2p": 33, "I 5p": 33, "H 1s": 9, "O 2p": 4, "the rest": 21}}, "structure": {"cell": {"a": 5.881, "b": 15.102, "c": 8.717, "beta": 106.37}, "sites": [["C", "4e", 0.0754, 0.1223, 0.0213], ["C", "4e", 0.0882, 0.2159, 0.8028], ["C", "4e", 0.1116, 0.1054, 0.6527], ["C", "4e", 0.1452, 0.5974, 0.8418], ["C", "4e", 0.1564, 0.671, 0.7214], ["C", "4e", 0.2394, 0.1512, 0.9271], ["C", "4e", 0.2741, 0.0749, 0.8151], ["H", "4e", 0.0987, 0.2141, 0.332], ["H", "4e", 0.1526, 0.0778, 0.5484], ["H", "4e", 0.1919, 0.5327, 0.805], ["H", "4e", 0.2265, 0.0098, 0.8504], ["H", "4e", 0.3106, 0.7138, 0.7574], ["H", "4e", 0.4052, 0.1772, 1.0034], ["H", "4e", 0.4576, 0.073, 0.8116], ["O", "4e", 0.1204, 0.0907, 0.1535], ["O", "4e", 0.1523, 0.6339, 0.5676], ["O", "4e", 0.148, 0.1998, 0.6584], ["I", "4e", 0.3963, 0.6194, 0.0728]], "relaxed_in": "r²SCAN+rVV10", "starting_structure": "a measured one from the Crystallography Open Database"}, "ground_state": {"method": "r²SCAN+rVV10", "program": "our DFT code", "energy_above_hull_meV_per_atom": 254, "magnetic_order": "none"}, "notes_on_the_results": {"notes": ["The remaining notes are on the crystal's structure and ground state.", "Its volume ends 6% smaller than in the measured structure from which it began. The calculation leaves out thermal and zero-point expansion.", "The ground state's band edges weren't searched for again with spin–orbit coupling, so its gap with that may be too wide."]}, "run_times": {"this_property": ["Our DFT code, r²SCAN+rVV10 single point with density of states (72 atoms, 45 k-points, 280-point k-mesh for the density of states): 4.5 min on 16 vCPUs (Intel Xeon)."]}}